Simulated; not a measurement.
{"formula": "Ce4MnBr5", "space_group": "C2/m", "property": "Bader charges", "method": {"name": "r²SCAN+rVV10, with Bader's analysis of the density", "program": "our DFT code", "known_error": "In our tests on over 100 crystals, our DFT code's and VASP's mean charges of an element differed by 0.01 e in the median, and by about 0.3 e at most, in perchlorates, where our DFT code's match a calculation with all the electrons."}, "notes": ["Sites are numbered by element in the order of the structure's list, and are given only where an element's atoms differ by 0.05 e or more.", "A Bader charge is not an oxidation state: in a salt it's usually smaller, and in an alloy it also counts how the atoms share the space.", "Our own script averages the atoms' charges, and gives any maximum of the density on a bond between two like atoms of a non-metal or metalloid to those atoms.", "The remaining notes are on the crystal's structure and ground state.", "r²SCAN leaves the 4f electron of trivalent Ce at the Fermi level, which can make an insulator a metal. A partly filled 4f shell has several states in r²SCAN, and a calculation can end in one that is up to 0.1 eV per atom above the lowest.", "Beside the open 4f shell of trivalent Ce, Eu or Yb, the gap in r²SCAN+rVV10 usually opens at the 4f levels, and was 4 to 8 times too narrow in our tests on five oxides.", "r²SCAN+rVV10 can choose the wrong magnetic order, or give one to a crystal that really has none."], "caution": "The crystal's structure or ground state is in some doubt; see the notes after the results.", "values": {"mean_charges_e": {"Ce": 1.33, "Mn": -1.58, "Br": -0.75}, "charges_of_unlike_sites_e": {"Ce1": 1.21, "Ce2": 1.45, "Br1": -0.79, "Br2": -0.76, "Br3": -0.72}, "mean_basin_volumes_Å3": {"Ce": 24.4, "Mn": 28.5, "Br": 39.0}}, "structure": {"cell": {"a": 17.889, "b": 4.247, "c": 9.03, "beta": 108.14}, "sites": [["Ce", "4i", 0.1416, 0, 0.0709], ["Ce", "4i", 0.5105, 0, 0.2491], ["Mn", "2a", 0, 0, 0], ["Br", "2c", 0, 0, 0.5], ["Br", "4i", 0.3328, 0, 0.1595], ["Br", "4i", 0.3163, 0, 0.6726]], "relaxed_in": "r²SCAN+rVV10", "starting_structure": "a calculated one from the Alexandria database"}, "ground_state": {"method": "r²SCAN+rVV10", "program": "our DFT code", "energy_above_hull_meV_per_atom": 66, "magnetic_order": "antiferromagnetic"}, "notes_on_the_results": {"notes": ["The remaining notes are on the crystal's structure and ground state.", "In its magnetic order, a distortion strains the crystal by up to 0.3% and shifts atoms by up to 0.02 Å, which is averaged out in the structure that is given."]}, "run_times": {"this_property": ["Our DFT code, r²SCAN+rVV10 single point with Bader charges (20 atoms, 96 k-points, spin-polarised): 36 min on 16 vCPUs (Intel Xeon)."]}}